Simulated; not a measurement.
{"formula": "HfCo2RuB", "space_group": "P4/mmm", "property": "optical response and colour of a metal", "method": {"name": "r²SCAN", "program": "dft", "known_error": "In our tests on 21 metals, its reflectance near 633 nm missed the measured one by 4 percentage points in the median, but by 19 to 28 in copper, TiN and AuAl₂, and in an earlier test by 38 in VN."}, "notes": ["The spectrum is that of independent particles, without local fields or spin–orbit coupling. The free electrons' damping isn't calculated, but taken as 0.1 eV. The transitions between bands are smeared by 0.1 eV, and their lifetimes, which would smooth peaks and dips, are left out.", "A reflectance is a flat surface's at normal incidence, and the colour is that of its mirror reflection in daylight. They and ε are means over polarisations. The film is free-standing and has that mean ε, and the sunlight is AM1.5G. The sphere is far smaller than the wavelength, and a value for a range is a mean over photon energy.", "These are the figures of the magnetic order that is given, and can change much with that order. The plasma energy and colour can be far off if the moments are false.", "The lowest plasmon is taken as the first energy at which ε₁ rises through zero with an ε₂ under 2, or under 5 if that zero is sharp. The strongest peak of energy loss can lie far higher. Over 8 eV ε₁ often grazes zero, so the plasmon can be many eV wide, and another zero could have counted. Its energy hasn't been tested against measurement.", "The remaining notes are on the crystal's structure and ground state.", "r²SCAN puts the magnetic metals Cr, Fe and Co too low in energy beside many of their compounds, so one that has been made can seem unstable, most of all where that element is among its competing phases.", "r²SCAN can give a metal moments that are too large, or that the real one lacks, and can choose the wrong order."], "caution": "The crystal's structure or ground state is in some doubt; see the notes after the results.", "structure": {"cell": {"a": 3.884, "c": 4.051}, "sites": [["Hf", "1a", 0, 0, 0], ["Co", "2e", 0, 0.5, 0.5], ["Ru", "1c", 0.5, 0.5, 0], ["B", "1d", 0.5, 0.5, 0.5]], "relaxed_in": "r²SCAN", "starting_structure": "a calculated one from the Alexandria database"}, "values": {"unscreened_plasma_energy_of_free_electrons_eV": 2.66, "least_unscreened_plasma_energy_over_polarisations_eV": 2.07, "polarisation_of_plasmon_and_onset": "across c", "lowest_plasmon_eV": 14.79, "interband_onset_eV": null, "reflectance_percent": {"450 nm": 51, "550 nm": 51, "633 nm": 49, "650 nm": 49}, "permittivity_at_633_nm": {"ε1": 16, "ε2": 20}, "interband_ε2": {"0.5 eV": 22, "0.75 eV": 19, "1 eV": 22, "1.25 eV": 19, "1.5 eV": 19, "2 eV": 21, "3 eV": 22, "5 eV": 12}, "colour_CIELAB": {"L*": 77, "a*": -1, "b*": -1, "C*": 2}, "sunlight_absorbed_by_an_opaque_piece_percent": 50, "daylight_through_a_10_nm_film_percent": 18, "width_of_hyperbolic_range_eV": 0.0, "absorption_of_a_small_sphere_in_water_um2_per_um3": {"400 to 700 nm": 8.8, "700 to 1350 nm": 3.6}, "mean_interband_ε2_from_800_to_2500_nm": 20}, "ground_state": {"method": "r²SCAN", "program": "dft", "energy_above_hull_meV_per_atom": 117, "magnetic_order": "antiferromagnetic", "kind_of_order_is_decided_in_this_method": false}, "notes_on_the_results": {"notes": ["The free electrons' plasma energy is 2.66 eV (2.9 across c and 2.1 along c). The plasmon is given for light polarised across c, where the crystal conducts best. That polarisation's ε₁ first rises through zero at 0.61 eV, but with an ε₂ of 19 that is too damped to count as a plasmon. The lowest zero that is sharp, or has little loss, is the plasmon at 14.79 eV.", "Up to 8 eV, the mean ε₂ of the transitions between bands has local peaks of 24 at 2.4 eV and 9.9 at 7.0 eV. For light polarised across c, the ε₂ of the transitions between bands is already over 1 at 0.3 eV, the lowest energy that is looked at, so no onset is given. A clear window, in which it stays under 1 just above the plasmon, is looked for only where the plasmon lies under 5 eV.", "At 633 nm, depending on the polarisation, it reflects 50% across c and 46% along c, a contrast of 4 points.", "The absorption of a small sphere of it in water has no strong, clear peak between 0.5 and 5 eV, but rises to 43 μm² per μm³ by 5 eV. The sphere's plasmon needs ε₁ near −3.5 and a small ε₂.", "From 6.53 eV to 6.94 eV, ε₁ is negative for one polarisation and positive for another, and that is the widest of several such stretches. But to count as hyperbolic it has to be larger in size than ε₂ in both, and no such range is 0.05 eV wide. Within that stretch it comes nearest at 6.76 eV, where ε is 1.4 + 8.3i across c and −1.6 + 9.2i along c.", "The remaining notes are on the crystal's structure and ground state.", "The magnetic order is undecided, since the lowest states are too close to rank with confidence."]}, "run_times": {"this_property": ["r²SCAN single point with independent-particle optics (10 atoms, 726 k-points, 363-point k-mesh for the optics, 161 bands, k·p interpolation between the k-points, spin-polarised): 4.1 min on 4 vCPUs (AMD EPYC)."]}}